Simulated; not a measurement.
{"material": "amorphous SiO₂/largely crystalline HfO₂ with an oxide layer of 75% Rb and 25% Ta", "family": "dipole layers between amorphous silica and largely crystalline hafnia", "design": {"dopant": "Ta", "codopant": "Rb", "share": 75}, "added_cations_1e14_per_cm2": {"Rb": 5.44, "Ta": 1.81}, "method": "Learned potentials made this structure. NEP89 quenched the two films, and PET-MAD relaxed them, and then, with every mass set to 25 u, melted the middle of the stack at 5000 K, held it at 3200 K for 4.5 ps, cooled it to 1400 K in 9 ps and then to 100 K, and relaxed it. r²SCAN at 500 eV (PAW, Γ point, dipole correction) then relaxed it for up to 12 steps, towards 0.12 eV/Å. Atoms tagged 0 stayed where the potentials put them, and those tagged 2 moved as one body. The undoped stacks' and crystalline oxides' values were calculated beforehand in the DFT code, with the same PAW files. A threshold shift is the vacuum step of a blank, which is the same stack with a layer of HfO₂, less this stack's.", "check_against_measurements": "This method missed its check: for six elements, differences between mean shifts were 0.32 V off, where 0.25 was allowed and predicting no change gives 0.44. That supports a large change's direction, and not its size. The other quantities are unchecked. No measured shift was compared for Rb.", "limits": "There is no silicon channel, gate metal or fixed charge, and the layer was put at the interface by hand. The potentials have no explicit long-range electrostatics. PET-MAD's energies favour large dipoles more than r²SCAN's do, so it probably exaggerates differences between layers. The slab's free faces can set its gap. The melt's height is fixed by an assumed volume for each oxide, which the added thickness mostly repeats.", "note": "This is one small glass. Its step scatters from glass to glass by 0.6 to 1.2 V, depending on the layer, so only the mean of many is a prediction. A state's shares are as the DFT code divides it among the atoms, and another division would give other shares.", "zero_of_the_shifts": "The blank only adds HfO₂ to HfO₂, which should shift nothing, yet its vacuum step lies 0.26 ± 0.05 V from that of the stack with no layer, for an unknown cause. So the zero of these shifts is unsure by about that much, and those from the blank were mostly more negative than the measured ones.", "threshold_shift_of_all_cells_V": {"mean": -1.514, "standard_error": 0.102, "cells": 122, "mean_from_the_stack_with_no_layer": -1.242}, "r2SCAN": {"vacuum_step_hafnia_less_silica_eV": 0.382, "slab_gap_eV": 3.863, "highest_filled_state_shares": {"O": 0.95, "Si": 0.0, "Hf": 0.05, "Rb": 0.0, "Ta": 0.0}, "lowest_empty_state_shares": {"O": 0.64, "Si": 0.24, "Hf": 0.03, "Rb": 0.09, "Ta": 0.0}, "threshold_shift_V": -1.115, "largest_force_left_eV_per_angstrom": 0.509, "dopants": {"Rb": {"effective_coordination_number": 5.75, "oxygen_bond_angstrom": 2.95, "share_of_its_oxygens_on_Si": 0.61, "share_of_its_oxygens_on_Hf": 0.36}, "Ta": {"effective_coordination_number": 4.73, "oxygen_bond_angstrom": 1.915, "share_of_its_oxygens_on_Si": 0.33, "share_of_its_oxygens_on_Hf": 0.56}}, "Si_O_Si_bridges": 45, "oxygens_on_one_Si": 6, "O_O_bonds": 0}, "structure_from_the_learned_potentials": {"cell_angstrom": [10.5, 10.5, 30.0], "elements": "O O Si O O O O O O O Si O O O Si Si O O Si Si O O Si Si O O Si O Si Si O Si Si Si Si Si O Si Si O Si O Si O O O O O Si O O O O O O Si O O O O O O O Si O O Si O O O O O O Hf Hf Hf O O O Hf O O O O O Hf O O O Hf Hf Hf O O O Hf O O O O O Hf O O O O O O O Hf O O O O Hf O Hf O O Hf Hf O O O Hf O O O O O Hf O Hf Hf Hf Hf O Hf O O O Hf O Hf Rb Rb O Ta Rb O Rb O Rb Rb O O O O O Ta", "tags": "1010001011010010111101101000001110001111111110101111000010000010000101112211222121112211111212222121121221212212111112122111222222211112111222211111111111111111", "positions_angstrom": [[8.917, 8.962, 10.286], [10.096, 2.97, 6.342], [10.292, 9.508, 11.083], [10.276, 7.886, 8.465], [8.275, 9.634, 7.822], [0.673, 5.413, 7.584], [8.47, 5.45, 10.382], [6.567, 9.819, 5.677], [1.052, 6.188, 9.972], [0.575, 8.357, 11.892], [7.968, 6.648, 6.691], [4.911, 4.826, 13.952], [10.433, 0.871, 7.886], [6.603, 4.826, 8.683], [7.474, 7.756, 12.441], [10.237, 1.318, 6.332], [4.273, 6.689, 11.975], [7.497, 9.28, 12.988], [2.99, 1.779, 12.973], [1.26, 5.015, 11.057], [8.426, 7.992, 5.835], [3.619, 2.055, 11.442], [5.359, 5.695, 12.749], [3.906, 7.888, 8.241], [6.578, 6.697, 13.319], [9.047, 0.356, 5.707], [1.273, 0.52, 8.717], [5.052, 3.951, 6.861], [8.095, 9.594, 6.209], [8.754, 8.41, 8.774], [5.97, 4.873, 11.417], [4.813, 8.036, 11.245], [3.102, 2.68, 10.047], [2.573, 0.771, 6.178], [4.541, 2.48, 7.312], [5.128, 10.182, 6.342], [4.446, 9.27, 12.237], [8.6, 10.454, 13.419], [0.081, 7.173, 12.931], [8.952, 7.073, 12.488], [7.013, 4.684, 10.237], [7.932, 1.338, 13.731], [3.616, 10.027, 13.41], [2.565, 4.177, 10.5], [1.008, 5.819, 12.449], [2.347, 10.496, 7.613], [2.182, 2.868, 13.731], [4.578, 6.407, 8.092], [9.231, 3.994, 10.236], [0.029, 3.893, 11.157], [6.458, 7.908, 11.104], [7.805, 3.203, 10.547], [7.896, 7.128, 8.26], [5.435, 1.147, 7.024], [3.135, 2.264, 6.516], [9.962, 4.317, 7.304], [4.331, 1.002, 13.714], [4.354, 2.448, 8.919], [2.32, 7.533, 8.002], [6.473, 6.124, 6.334], [8.878, 5.3, 6.581], [1.109, 0.936, 5.497], [4.175, 8.357, 9.783], [0.96, 6.769, 8.477], [9.624, 3.639, 8.751], [4.681, 8.892, 7.227], [5.628, 5.337, 7.484], [1.861, 1.884, 9.387], [3.78, 10.468, 5.418], [0.27, 7.275, 14.479], [9.65, 0.066, 12.132], [0.831, 10.089, 9.963], [5.764, 5.679, 22.571], [7.019, 2.177, 24.153], [8.617, 3.943, 19.344], [6.032, 2.191, 20.446], [8.488, 5.681, 22.758], [5.765, 2.178, 22.571], [5.727, 0.428, 24.528], [3.431, 7.358, 19.193], [5.726, 7.434, 24.527], [1.902, 0.396, 20.559], [1.887, 3.909, 20.76], [7.155, 7.372, 20.624], [0.472, 3.93, 24.519], [9.604, 7.429, 23.046], [7.441, 2.25, 18.851], [9.873, 7.475, 20.818], [9.909, 5.612, 18.952], [3.455, 0.482, 19.199], [8.583, 0.5, 19.172], [7.021, 9.176, 24.153], [8.643, 7.689, 16.99], [3.24, 2.18, 22.767], [5.768, 9.174, 22.569], [9.602, 3.929, 23.045], [0.473, 0.429, 24.52], [2.198, 2.25, 18.839], [8.489, 9.178, 22.759], [4.684, 2.245, 18.932], [7.138, 0.486, 20.668], [4.352, 7.432, 23.057], [9.301, 9.733, 14.706], [8.169, 7.427, 24.576], [2.914, 3.929, 24.579], [1.9, 7.467, 20.57], [5.726, 3.932, 24.528], [9.872, 3.925, 20.93], [8.167, 3.929, 24.571], [1.764, 9.178, 24.153], [7.158, 3.938, 20.754], [0.472, 7.429, 24.52], [4.63, 7.351, 20.899], [9.938, 2.278, 18.91], [6.032, 5.676, 20.434], [4.69, 9.167, 19.053], [0.784, 2.165, 20.406], [0.515, 5.673, 22.563], [8.774, 0.258, 17.095], [1.766, 5.677, 24.151], [7.021, 5.679, 24.152], [10.046, 9.12, 18.703], [4.627, 0.491, 20.902], [7.427, 5.606, 18.814], [9.602, 0.43, 23.047], [3.237, 9.182, 22.767], [2.913, 0.43, 24.582], [3.238, 5.681, 22.765], [0.512, 2.177, 22.565], [8.168, 0.428, 24.574], [4.353, 0.43, 23.058], [9.878, 0.392, 20.807], [8.604, 7.376, 19.124], [0.768, 9.17, 20.332], [6.086, 9.174, 20.463], [4.354, 3.932, 23.056], [2.208, 5.595, 18.897], [3.352, 3.924, 19.365], [4.614, 3.925, 20.941], [0.514, 9.174, 22.565], [8.485, 2.178, 22.759], [1.766, 2.179, 24.151], [2.912, 7.429, 24.58], [0.781, 5.688, 20.415], [2.392, 5.431, 14.898], [8.509, 3.982, 13.512], [0.986, 9.509, 16.331], [2.804, 9.187, 16.598], [6.044, 6.437, 16.27], [3.593, 0.291, 17.07], [0.948, 1.915, 16.215], [2.258, 0.254, 12.848], [6.09, 1.493, 16.001], [6.31, 0.882, 11.212], [7.525, 9.198, 19.001], [2.236, 9.181, 18.675], [4.687, 5.6, 18.918], [3.489, 7.517, 17.07], [3.432, 9.142, 14.746], [9.588, 9.208, 16.49]]}, "structure_after_r2SCAN": {"cell_angstrom": [10.5, 10.5, 30.0], "elements": "O O Si O O O O O O O Si O O O Si Si O O Si Si O O Si Si O O Si O Si Si O Si Si Si Si Si O Si Si O Si O Si O O O O O Si O O O O O O Si O O O O O O O Si O O Si O O O O O O Hf Hf Hf O O O Hf O O O O O Hf O O O Hf Hf Hf O O O Hf O O O O O Hf O O O O O O O Hf O O O O Hf O Hf O O Hf Hf O O O Hf O O O O O Hf O Hf Hf Hf Hf O Hf O O O Hf O Hf Rb Rb O Ta Rb O Rb O Rb Rb O O O O O Ta", "tags": "1010001011010010111101101000001110001111111110101111000010000010000101112211222121112211111212222121121221212212111112122111222222211112111222211111111111111111", "positions_angstrom": [[8.958, 8.942, 10.281], [10.096, 2.97, 6.342], [10.356, 9.493, 11.032], [10.276, 7.886, 8.465], [8.275, 9.634, 7.822], [0.673, 5.413, 7.584], [8.5, 5.482, 10.338], [6.567, 9.819, 5.677], [1.076, 6.172, 9.966], [0.616, 8.355, 11.883], [7.968, 6.648, 6.691], [4.953, 4.843, 13.892], [10.433, 0.871, 7.886], [6.603, 4.826, 8.683], [7.575, 7.736, 12.361], [10.237, 1.318, 6.332], [4.357, 6.756, 11.937], [7.629, 9.274, 12.858], [3.116, 1.677, 12.936], [1.308, 5.011, 11.062], [8.426, 7.992, 5.835], [3.683, 1.991, 11.395], [5.408, 5.734, 12.715], [3.906, 7.888, 8.241], [6.659, 6.709, 13.249], [9.047, 0.356, 5.707], [1.273, 0.52, 8.717], [5.052, 3.951, 6.861], [8.095, 9.594, 6.209], [8.754, 8.41, 8.774], [5.991, 4.895, 11.386], [4.957, 8.044, 11.16], [3.119, 2.654, 10.048], [2.573, 0.771, 6.178], [4.541, 2.48, 7.312], [5.128, 10.182, 6.342], [4.706, 9.375, 12.03], [8.799, 10.392, 13.32], [0.15, 7.157, 12.898], [9.041, 7.014, 12.468], [7.043, 4.706, 10.227], [8.16, 1.256, 13.758], [3.859, 9.953, 13.289], [2.595, 4.154, 10.511], [1.096, 5.826, 12.457], [2.347, 10.496, 7.613], [2.272, 2.76, 13.656], [4.578, 6.407, 8.092], [9.261, 4.024, 10.239], [0.054, 3.921, 11.163], [6.59, 7.828, 10.991], [7.84, 3.239, 10.555], [7.896, 7.128, 8.26], [5.435, 1.147, 7.024], [3.135, 2.264, 6.516], [9.962, 4.317, 7.304], [4.491, 0.956, 13.644], [4.354, 2.448, 8.919], [2.32, 7.533, 8.002], [6.473, 6.124, 6.334], [8.878, 5.3, 6.581], [1.109, 0.936, 5.497], [4.23, 8.358, 9.746], [0.96, 6.769, 8.477], [9.624, 3.639, 8.751], [4.681, 8.892, 7.227], [5.628, 5.337, 7.484], [1.854, 1.881, 9.395], [3.78, 10.468, 5.418], [0.32, 7.241, 14.47], [9.75, 0.147, 11.974], [0.905, 10.01, 9.905], [6.391, 5.216, 22.164], [7.646, 1.714, 23.746], [9.212, 3.476, 18.96], [6.65, 1.733, 20.05], [9.114, 5.218, 22.351], [6.392, 1.714, 22.164], [6.354, -0.035, 24.121], [4.021, 6.887, 18.811], [6.352, 6.97, 24.12], [2.498, -0.059, 20.196], [2.505, 3.465, 20.376], [7.764, 6.908, 20.224], [1.099, 3.466, 24.112], [10.23, 6.966, 22.639], [8.032, 1.789, 18.439], [10.486, 6.994, 20.424], [10.506, 5.14, 18.531], [4.036, 0.056, 18.854], [9.177, 0.022, 18.761], [7.648, 8.712, 23.746], [9.132, 7.21, 16.614], [3.866, 1.717, 22.36], [6.395, 8.711, 22.162], [10.229, 3.466, 22.638], [1.1, -0.035, 24.113], [2.786, 1.802, 18.475], [9.116, 8.715, 22.352], [5.277, 1.792, 18.552], [7.746, 0.025, 20.26], [4.978, 6.969, 22.65], [9.675, 9.499, 14.338], [8.796, 6.964, 24.169], [3.541, 3.466, 24.172], [2.508, 6.997, 20.174], [6.353, 3.468, 24.121], [10.495, 3.466, 20.518], [8.794, 3.466, 24.164], [2.391, 8.715, 23.746], [7.784, 3.473, 20.369], [1.099, 6.966, 24.113], [5.247, 6.902, 20.484], [10.527, 1.808, 18.523], [6.643, 5.211, 20.035], [5.267, 8.711, 18.629], [1.384, 1.71, 20.019], [1.142, 5.21, 22.156], [9.359, -0.264, 16.726], [2.392, 5.214, 23.744], [7.648, 5.216, 23.745], [10.629, 8.562, 18.301], [5.25, 0.024, 20.502], [8.013, 5.125, 18.413], [10.229, -0.033, 22.64], [3.864, 8.718, 22.36], [3.54, -0.033, 24.175], [3.865, 5.218, 22.358], [1.139, 1.714, 22.158], [8.795, -0.035, 24.167], [4.98, -0.033, 22.651], [10.486, -0.095, 20.387], [9.199, 6.918, 18.728], [1.346, 8.7, 19.946], [6.672, 8.712, 20.053], [4.981, 3.468, 22.649], [2.788, 5.129, 18.475], [3.947, 3.472, 18.986], [5.242, 3.48, 20.53], [1.141, 8.711, 22.158], [9.112, 1.715, 22.352], [2.393, 1.716, 23.744], [3.538, 6.966, 24.173], [1.374, 5.227, 20.008], [2.491, 5.201, 15.017], [8.627, 3.892, 13.604], [1.507, 9.106, 15.99], [3.311, 8.805, 16.348], [6.522, 6.12, 16.086], [4.119, -0.085, 16.746], [1.241, 1.471, 15.963], [2.441, 0.13, 12.819], [6.563, 1.0, 15.986], [6.434, 0.981, 11.28], [8.095, 8.733, 18.608], [2.793, 8.749, 18.325], [5.272, 5.162, 18.52], [4.007, 7.1, 16.687], [3.836, 8.859, 14.446], [10.13, 8.668, 16.016]]}, "run_times": ["melt and quench of 2 cells with the learned potential PET-MAD, 64 runs (160 atoms): 2,483 to 6,581 s each on 4 vCPUs (AMD EPYC, Intel Xeon).", "r²SCAN relaxation, 122 runs (160 atoms): 119 to 1,539 s each on 16 vCPUs (AMD EPYC, Intel Xeon).", "HSE06 single point, 3 runs (160 atoms): 380 to 467 s each on 16 vCPUs (AMD EPYC)."]}